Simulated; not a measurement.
{"material": "Cu/Fe", "family": "boundaries between two metals", "design": {"metal": "Cu", "partner": "Fe"}, "subject": "The boundary between the closest-packed planes of two metals", "method": "The DFT code: r²SCAN with PAW at 420 eV and Gaussian smearing of 0.2 eV, extrapolated to none, with Fe, Co and Ni ferromagnetic. A periodic stack has five closest-packed layers of each metal, in the smallest cell of any rotation that matches within 3%, or else 5%. The learned potential PET-OMat picks the best of 16 translations and sets the stack's period, and DFT then relaxes the atoms. Co is fcc. The clean faces are slabs of eight layers.", "check_against_measurements": {"summary": "Seven pairs were compared with values from hot multilayers and particles: Ag/Ni (0.76 J/m² for epitaxial layers, Josell 1993, or 0.44, Lewis 2000, while ours is turned by 30°), Ag/Co and Ag/Fe (An 2002 and 2003), Al/Pb (Shi 2002), Cu/Co (Watanabe 2008), Cu/Fe (0.52 to 3.3, Monzen 2002 and others) and Cu/Mo (only the geometric mean of an estimate of 0.5 to 2.0, Yeom 2024). The change between two pairs was 0.19 J/m² off, against 0.51 for predicting no change, but for the two pairs that were measured lowest, ours were 4.0 and 2.1 times the values for the same planes. No pair with Au or an hcp metal was checked, and nor was the work of separation.", "properties": {"energy of the boundary between the two metals": {"bar": "missed, with an error of 0.58 in the logarithm of the ratio between two pairs, against a bar of 0.45 and 1.07 for predicting no change, though it met an easier bar of 0.30 J/m² in their difference", "least_change_taken_as_resolved": "0.3 J/m²"}}}, "limits": "The boundary is abrupt, clean and at 0 K, and whether the two metals would mix or react there isn't tested. Its rotation is the one that gives a small cell, which needn't be the lowest in energy, and a real film may choose another. The result is the mean of the stack's two boundaries.", "values": [{"property": "energy of the boundary between the two metals", "value": 0.772, "unit": "J/m²"}, {"property": "work of separation", "value": 3.32, "unit": "J/m²"}], "report": "Cu is fcc, with neighbours 2.529 Å apart in its (111) plane, whose clean face costs 1.57 J/m².\nFe is bcc, with neighbours 2.482 Å apart in its (110) plane, whose clean face costs 2.53 J/m². In the joint it has 2.84 µB an atom.\nThe joint's cell sets 15 Cu against 14 Fe in each of five layers. To fit, their closest-packed rows are turned 11° apart, and they share a mismatch of 2.1%. The learned potential PET-OMat found and first relaxed its structure, and r²SCAN in the DFT code relaxed its atoms further if its forces asked for that. The stack's period is the potential's, and DFT's stress corrects the energy for it.\nAt 0 K the boundary costs 0.77 J/m² over the equally strained crystals. Parting it into the two unstrained, clean faces takes 3.32 J/m².", "cells": [{"cell": "periodic stack of the two metals", "dft_version": "0.2.0", "k_mesh": [5, 3, 2], "energy_eV": -811346.5872981711, "stress_GPa": [[1.4215, 0.1707, 0.0129], [0.1707, 1.1041, 0.059], [0.0129, 0.059, 0.9797]], "total_site_moment_bohr_magnetons": 199.65, "start_made_by": "relaxation in the learned potential PET-OMat", "start_angstrom": {"symbols": ["Cu", "Cu", "Cu", "Cu", "Cu", "Cu", "Cu", "Cu", "Cu", "Cu", "Cu", "Cu", "Cu", "Cu", "Cu", "Cu", "Cu", "Cu", "Cu", "Cu", "Cu", "Cu", "Cu", "Cu", "Cu", "Cu", "Cu", "Cu", "Cu", "Cu", "Cu", "Cu", "Cu", "Cu", "Cu", "Cu", "Cu", "Cu", "Cu", "Cu", "Cu", "Cu", "Cu", "Cu", "Cu", "Cu", "Cu", "Cu", "Cu", "Cu", "Cu", "Cu", "Cu", "Cu", "Cu", "Cu", "Cu", "Cu", "Cu", "Cu", "Cu", "Cu", "Cu", "Cu", "Cu", "Cu", "Cu", "Cu", "Cu", "Cu", "Cu", "Cu", "Cu", "Cu", "Cu", "Fe", "Fe", "Fe", "Fe", "Fe", "Fe", "Fe", "Fe", "Fe", "Fe", "Fe", "Fe", "Fe", "Fe", "Fe", "Fe", "Fe", "Fe", "Fe", "Fe", "Fe", "Fe", "Fe", "Fe", "Fe", "Fe", "Fe", "Fe", "Fe", "Fe", "Fe", "Fe", "Fe", "Fe", "Fe", "Fe", "Fe", "Fe", "Fe", "Fe", "Fe", "Fe", "Fe", "Fe", "Fe", "Fe", "Fe", "Fe", "Fe", "Fe", "Fe", "Fe", "Fe", "Fe", "Fe", "Fe", "Fe", "Fe", "Fe", "Fe", "Fe", "Fe", "Fe", "Fe", "Fe", "Fe", "Fe", "Fe", "Fe", "Fe"], "cell": [[7.516683, 0.0, 0.0], [1.321723, 10.935829, 0.0], [0.256269, -0.347548, 20.825822]], "positions": [[7.599841, 4.45101, -0.043768], [6.418291, 3.641846, 2.041173], [5.1912, 2.906074, 4.129938], [7.759598, 4.345327, 6.341719], [6.574854, 3.587696, 8.461276], [6.412139, 2.225413, -0.087907], [5.163543, 1.456663, 2.003504], [3.913944, 0.716171, 4.114745], [6.448073, 2.176982, 6.245224], [5.220755, 1.422756, 8.372888], [5.286737, -0.02637, -0.070868], [3.94427, -0.738955, 2.039747], [2.669074, -1.480527, 4.169558], [5.138385, -0.015821, 6.24547], [3.811449, -0.755424, 8.427891], [7.852608, 8.734285, -0.066511], [6.538666, 7.999491, 2.111637], [5.256391, 7.266126, 4.223048], [7.737971, 8.731395, 6.312222], [6.408543, 8.018934, 8.422925], [6.432082, 6.54963, -0.026435], [5.223971, 5.809585, 2.105041], [3.981166, 5.083365, 4.201976], [6.518731, 6.534548, 6.33885], [5.283737, 5.766341, 8.430528], [5.093178, 4.394059, -0.129046], [3.917049, 3.642005, 2.000594], [2.694234, 2.909757, 4.114493], [5.260649, 4.349631, 6.293974], [4.085807, 3.539586, 8.372209], [3.924141, 2.227077, -0.186264], [2.669148, 1.460353, 1.962095], [1.417966, 0.723759, 4.109665], [3.952377, 2.164598, 6.217132], [2.693036, 1.36159, 8.268712], [2.824286, 0.024223, -0.170642], [1.45119, -0.722437, 2.024499], [0.173912, -1.467562, 4.183634], [2.636154, -0.043759, 6.227599], [1.237276, -0.789593, 8.389149], [5.361081, 8.686491, 0.0116], [4.018214, 7.999421, 2.120054], [2.744101, 7.264767, 4.242189], [5.221949, 8.727379, 6.304689], [3.924321, 8.022635, 8.504552], [3.89464, 6.501348, 0.078546], [2.694359, 5.802176, 2.145457], [1.46462, 5.078679, 4.231464], [4.007548, 6.542512, 6.350252], [2.821632, 5.823413, 8.51754], [2.519381, 4.362705, -0.073522], [1.397815, 3.625319, 2.045432], [0.176459, 2.904888, 4.145292], [2.761196, 4.36324, 6.30391], [1.644543, 3.636808, 8.433298], [1.350148, 2.163507, -0.152736], [0.154983, 1.444881, 2.004951], [-1.09616, 0.721118, 4.130337], [1.459383, 2.188284, 6.203979], [0.256409, 1.501739, 8.288505], [0.241425, -0.04047, -0.138781], [-1.058528, -0.74171, 2.052802], [-2.338083, -1.474554, 4.177555], [0.141348, -0.006654, 6.235398], [-1.197354, -0.692337, 8.35977], [2.919944, 8.78752, -0.049992], [1.526171, 8.02968, 2.116915], [0.249893, 7.272057, 4.232328], [2.714844, 8.709528, 6.329465], [1.345073, 7.960931, 8.505087], [1.457885, 6.633305, 0.05447], [0.207075, 5.823864, 2.118076], [-1.02978, 5.083681, 4.209051], [1.496371, 6.525858, 6.385089], [0.241501, 5.754441, 8.517227], [9.531682, 14.264241, 10.619059], [10.21991, 12.352136, 12.563643], [9.656588, 14.303117, 14.585184], [10.225971, 12.347872, 16.563268], [9.69692, 14.225509, 18.55466], [11.635233, 12.841019, 10.601477], [12.209442, 10.800305, 12.593395], [11.611809, 12.745437, 14.571755], [12.168231, 10.795403, 16.568553], [11.643746, 12.742401, 18.524076], [6.832578, 13.551371, 10.583865], [7.441126, 11.559205, 12.585386], [6.876258, 13.526036, 14.583567], [7.44442, 11.576418, 16.571733], [6.910555, 13.529193, 18.551927], [8.774895, 11.867084, 10.59468], [9.429226, 10.006176, 12.58138], [8.836192, 11.959975, 14.571664], [9.382684, 10.004655, 16.56606], [8.837188, 11.943244, 18.555639], [10.917029, 10.441994, 10.612332], [11.38636, 8.452954, 12.610463], [10.793933, 10.401012, 14.578474], [11.339463, 8.448356, 16.594143], [10.717564, 10.383277, 18.535303], [6.086786, 11.168095, 10.573717], [6.638238, 9.217799, 12.595034], [6.058765, 11.184139, 14.585409], [6.61581, 9.241912, 16.584397], [6.027121, 11.230065, 18.54562], [8.061841, 9.522383, 10.620668], [8.59767, 7.660572, 12.606491], [8.01478, 9.617223, 14.580485], [8.564406, 7.658226, 16.583599], [7.977551, 9.65089, 18.572662], [10.041203, 8.062798, 10.643698], [10.5397, 6.108709, 12.611753], [9.974529, 8.055936, 14.597241], [10.55037, 6.101915, 16.610158], [9.85764, 8.001204, 18.570211], [5.279875, 8.823044, 10.60811], [5.807887, 6.884048, 12.604153], [5.238224, 8.84123, 14.598268], [5.816401, 6.899527, 16.590689], [5.18137, 8.929611, 18.552302], [7.216628, 7.235051, 10.623536], [7.750703, 5.317143, 12.61158], [7.1947, 7.274832, 14.592018], [7.771375, 5.312916, 16.586057], [7.182733, 7.308777, 18.604484], [9.109912, 5.702412, 10.648453], [9.699386, 3.763466, 12.589754], [9.156958, 5.711758, 14.602338], [9.745487, 3.75594, 16.584031], [9.141641, 5.607194, 18.577037], [4.408876, 6.525449, 10.625134], [4.973284, 4.551122, 12.598045], [4.416559, 6.498037, 14.604244], [5.013781, 4.551323, 16.575509], [4.483572, 6.568497, 18.572043], [6.342238, 4.944844, 10.615907], [6.918417, 2.970503, 12.597519], [6.376009, 4.932987, 14.591128], [6.957847, 2.973623, 16.573767], [6.433968, 4.926191, 18.584182], [3.545147, 4.235962, 10.623118], [4.164024, 2.211094, 12.586157], [3.595359, 4.154342, 14.588539], [4.177568, 2.203967, 16.562114], [3.712383, 4.17462, 18.548019]]}, "relaxed_by_dft_angstrom": {"symbols": ["Cu", "Cu", "Cu", "Cu", "Cu", "Cu", "Cu", "Cu", "Cu", "Cu", "Cu", "Cu", "Cu", "Cu", "Cu", "Cu", "Cu", "Cu", "Cu", "Cu", "Cu", "Cu", "Cu", "Cu", "Cu", "Cu", "Cu", "Cu", "Cu", "Cu", "Cu", "Cu", "Cu", "Cu", "Cu", "Cu", "Cu", "Cu", "Cu", "Cu", "Cu", "Cu", "Cu", "Cu", "Cu", "Cu", "Cu", "Cu", "Cu", "Cu", "Cu", "Cu", "Cu", "Cu", "Cu", "Cu", "Cu", "Cu", "Cu", "Cu", "Cu", "Cu", "Cu", "Cu", "Cu", "Cu", "Cu", "Cu", "Cu", "Cu", "Cu", "Cu", "Cu", "Cu", "Cu", "Fe", "Fe", "Fe", "Fe", "Fe", "Fe", "Fe", "Fe", "Fe", "Fe", "Fe", "Fe", "Fe", "Fe", "Fe", "Fe", "Fe", "Fe", "Fe", "Fe", "Fe", "Fe", "Fe", "Fe", "Fe", "Fe", "Fe", "Fe", "Fe", "Fe", "Fe", "Fe", "Fe", "Fe", "Fe", "Fe", "Fe", "Fe", "Fe", "Fe", "Fe", "Fe", "Fe", "Fe", "Fe", "Fe", "Fe", "Fe", "Fe", "Fe", "Fe", "Fe", "Fe", "Fe", "Fe", "Fe", "Fe", "Fe", "Fe", "Fe", "Fe", "Fe", "Fe", "Fe", "Fe", "Fe", "Fe", "Fe", "Fe", "Fe"], "cell": [[7.516683, 0.0, 0.0], [1.321723, 10.935829, 0.0], [0.256269, -0.347548, 20.825822]], "positions": [[7.588647, 4.446556, 0.030206], [6.413133, 3.638901, 2.082978], [5.186628, 2.906606, 4.13794], [7.763116, 4.348763, 6.30039], [6.58167, 3.5838, 8.383856], [6.405335, 2.223829, -0.009322], [5.15899, 1.45406, 2.047794], [3.905536, 0.716759, 4.122566], [6.445775, 2.179587, 6.217681], [5.22092, 1.422339, 8.300981], [5.289588, -0.027784, 0.005836], [3.946535, -0.740996, 2.079471], [2.668294, -1.481665, 4.168922], [5.128729, -0.015005, 6.210427], [3.808596, -0.752473, 8.35261], [7.855543, 8.730035, 0.009609], [6.547857, 7.997721, 2.14433], [5.264396, 7.264732, 4.214638], [7.736795, 8.733378, 6.270892], [6.40679, 8.021559, 8.346222], [6.42876, 6.549137, 0.045758], [5.224603, 5.805987, 2.132375], [3.985537, 5.083671, 4.196069], [6.524, 6.538036, 6.29663], [5.29192, 5.769572, 8.354873], [5.085938, 4.394808, -0.048349], [3.912698, 3.638547, 2.042993], [2.690775, 2.911581, 4.12395], [5.265303, 4.353326, 6.255951], [4.096026, 3.544365, 8.302755], [3.919706, 2.22488, -0.097291], [2.665612, 1.459873, 2.008796], [1.412322, 0.726899, 4.121492], [3.94943, 2.166549, 6.190217], [2.69356, 1.364244, 8.214481], [2.825664, 0.021591, -0.085333], [1.455318, -0.721474, 2.065401], [0.175968, -1.465769, 4.183362], [2.627125, -0.043757, 6.200316], [1.234004, -0.791853, 8.321749], [5.365122, 8.686065, 0.07741], [4.025778, 7.995701, 2.148835], [2.750622, 7.262262, 4.22938], [5.217984, 8.7282, 6.262562], [3.923539, 8.025033, 8.422934], [3.887267, 6.499266, 0.133375], [2.693573, 5.795016, 2.168252], [1.467571, 5.077237, 4.222806], [4.010938, 6.544738, 6.306492], [2.826468, 5.824979, 8.438392], [2.510167, 4.355076, -0.007033], [1.392586, 3.619432, 2.081768], [0.17143, 2.904988, 4.152059], [2.765402, 4.368052, 6.267788], [1.650581, 3.636974, 8.363162], [1.344203, 2.155926, -0.076531], [0.151625, 1.441713, 2.048882], [-1.103963, 0.722801, 4.13785], [1.459038, 2.194151, 6.181114], [0.26009, 1.49703, 8.230853], [0.2421, -0.046777, -0.058711], [-1.054223, -0.743353, 2.094984], [-2.337833, -1.474781, 4.176486], [0.134464, -0.003676, 6.2045], [-1.201026, -0.693379, 8.288089], [2.923177, 8.785762, 0.021755], [1.535859, 8.028937, 2.145854], [0.258926, 7.272185, 4.224754], [2.711911, 8.708338, 6.288331], [1.343849, 7.960118, 8.424304], [1.45462, 6.627884, 0.113044], [0.208913, 5.821719, 2.148436], [-1.025726, 5.084324, 4.203934], [1.500507, 6.526587, 6.33846], [0.247337, 5.752283, 8.433337], [9.534752, 14.260443, 10.544669], [10.218992, 12.352137, 12.538812], [9.654027, 14.301512, 14.58191], [10.227268, 12.350856, 16.59613], [9.690269, 14.218936, 18.633248], [11.642236, 12.847097, 10.532093], [12.203175, 10.80072, 12.559459], [11.613639, 12.746015, 14.574639], [12.169395, 10.793266, 16.600409], [11.648105, 12.751513, 18.600502], [6.833138, 13.557231, 10.504646], [7.437836, 11.560126, 12.554684], [6.877724, 13.526473, 14.582526], [7.443938, 11.57528, 16.604912], [6.906938, 13.523055, 18.636277], [8.763421, 11.866541, 10.523156], [9.423616, 10.008844, 12.552161], [8.833651, 11.958558, 14.571524], [9.388704, 10.006265, 16.600578], [8.833758, 11.942634, 18.636727], [10.914832, 10.451377, 10.537972], [11.380208, 8.452378, 12.57679], [10.793448, 10.400281, 14.578939], [11.344468, 8.446938, 16.621808], [10.722759, 10.387433, 18.612636], [6.083771, 11.168256, 10.497273], [6.633601, 9.217545, 12.564977], [6.059162, 11.184565, 14.583159], [6.619529, 9.241631, 16.611683], [6.027613, 11.230006, 18.630158], [8.051079, 9.520435, 10.54077], [8.596371, 7.664315, 12.572327], [8.013689, 9.615754, 14.581442], [8.569741, 7.658385, 16.617542], [7.976398, 9.654186, 18.651564], [10.038541, 8.066675, 10.566996], [10.538838, 6.107196, 12.579746], [9.974584, 8.056308, 14.595366], [10.550675, 6.103231, 16.634752], [9.860511, 7.995568, 18.645669], [5.279262, 8.820909, 10.528243], [5.806656, 6.88401, 12.569948], [5.239897, 8.842617, 14.594653], [5.818691, 6.898848, 16.619494], [5.192741, 8.934189, 18.629243], [7.214514, 7.235621, 10.538344], [7.754159, 5.320088, 12.577696], [7.194759, 7.274048, 14.591833], [7.768706, 5.311856, 16.615494], [7.188457, 7.307877, 18.679981], [9.111177, 5.702504, 10.572292], [9.702691, 3.76141, 12.560853], [9.154696, 5.710723, 14.598073], [9.74268, 3.75905, 16.612916], [9.134761, 5.60194, 18.646618], [4.409917, 6.52695, 10.544469], [4.975382, 4.551756, 12.566328], [4.419309, 6.499175, 14.602625], [5.010345, 4.550629, 16.607619], [4.499451, 6.575868, 18.646462], [6.343566, 4.950693, 10.532539], [6.922249, 2.972174, 12.563], [6.376037, 4.932354, 14.589963], [6.954455, 2.971805, 16.606092], [6.433388, 4.919344, 18.665937], [3.55254, 4.242088, 10.546324], [4.165329, 2.211405, 12.557608], [3.598169, 4.155713, 14.590157], [4.174641, 2.202221, 16.593703], [3.715512, 4.186493, 18.621715]]}}], "run_times": ["r²SCAN equation of state in the DFT code, 2 runs (1 atoms): 16 to 22 s each on 16 vCPUs (AMD EPYC, Intel Xeon).", "search for the joint's structure with the learned potential PET-OMat (145 atoms): 56 s on 16 vCPUs (Intel Xeon).", "r²SCAN relaxation (145 atoms): 3,127 s on 60 vCPUs (AMD EPYC).", "r²SCAN energy of the strained crystal, 4 runs (1 atoms): 12 to 195 s each on 16 vCPUs (AMD EPYC, Intel Xeon).", "r²SCAN relaxation, 2 runs (8 atoms): 19 to 71 s each on 16 vCPUs (AMD EPYC, Intel Xeon)."]}